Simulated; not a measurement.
{"formula": "Ca2Pd4CuAs3", "space_group": "P-4m2", "property": "optical response and colour of a metal", "method": {"name": "r²SCAN", "program": "dft", "known_error": "In our tests on 21 metals, its reflectance near 633 nm missed the measured one by 4 percentage points in the median, but by 19 to 28 in copper, TiN and AuAl₂, and in an earlier test by 38 in VN."}, "notes": ["The spectrum is that of independent particles, without local fields or spin–orbit coupling. The free electrons' damping isn't calculated, but taken as 0.1 eV. The transitions between bands are smeared by 0.1 eV, and their lifetimes, which would smooth peaks and dips, are left out.", "A reflectance is a flat surface's at normal incidence, and the colour is that of its mirror reflection in daylight. They and ε are means over polarisations. The film is free-standing and has that mean ε, and the sunlight is AM1.5G. The sphere is far smaller than the wavelength, and a value for a range is a mean over photon energy. The dip is the lowest clear local minimum from 390 to 750 nm, and its place is only rough.", "The lowest plasmon is taken as the first energy at which ε₁ rises through zero with an ε₂ under 2, or under 5 if that zero is sharp. The strongest peak of energy loss can lie far higher. Over 8 eV ε₁ often grazes zero, so the plasmon can be many eV wide, and another zero could have counted. Its energy hasn't been tested against measurement."], "structure": {"cell": {"a": 4.266, "c": 10.145}, "sites": [["Ca", "2g", 0, 0.5, 0.2531], ["Pd", "1a", 0, 0, 0], ["Pd", "1b", 0.5, 0.5, 0], ["Pd", "2g", 0, 0.5, 0.6259], ["Cu", "1c", 0.5, 0.5, 0.5], ["As", "1d", 0, 0, 0.5], ["As", "2g", 0, 0.5, 0.8637]], "relaxed_in": "r²SCAN", "starting_structure": "a calculated one from the Alexandria database"}, "values": {"unscreened_plasma_energy_of_free_electrons_eV": 4.0, "least_unscreened_plasma_energy_over_polarisations_eV": 3.14, "polarisation_of_plasmon_and_onset": "across c", "lowest_plasmon_eV": 13.8, "interband_onset_eV": null, "reflectance_percent": {"450 nm": 47, "550 nm": 51, "633 nm": 51, "650 nm": 50}, "permittivity_at_633_nm": {"ε1": -3.1, "ε2": 13}, "dip_in_reflectance": {"wavelength_nm": 670, "reflectance_percent": 49}, "interband_ε2": {"0.5 eV": 53, "0.75 eV": 30, "1 eV": 24, "1.25 eV": 20, "1.5 eV": 16, "2 eV": 13, "3 eV": 7.4, "5 eV": 5.6}, "plasmonic_quality_−ε1/ε2_at_633_nm": 0.24, "colour_CIELAB": {"L*": 76, "a*": 1, "b*": 5, "C*": 5}, "sunlight_absorbed_by_an_opaque_piece_percent": 44, "daylight_through_a_10_nm_film_percent": 39, "width_of_hyperbolic_range_eV": 0.0, "absorption_of_a_small_sphere_in_water_um2_per_um3": {"400 to 700 nm": 26, "700 to 1350 nm": 8.6}, "mean_interband_ε2_from_800_to_2500_nm": 26}, "ground_state": {"method": "r²SCAN", "program": "dft", "energy_above_hull_meV_per_atom": 58, "magnetic_order": "none"}, "notes_on_the_results": {"notes": ["The free electrons' plasma energy is 4.00 eV (4.4 across c and 3.1 along c). The plasmon is given for light polarised across c, where the crystal conducts best. That polarisation's ε₁ first rises through zero at 1.73 eV, but with an ε₂ of 10 that is too damped to count as a plasmon. The lowest zero that is sharp, or has little loss, is the plasmon at 13.80 eV. By axis, the lowest plasmons are: none under 8 eV (a zero at 1.73 eV is too damped) across c and 3.07 eV along c.", "For light polarised across c, the ε₂ of the transitions between bands is already over 1 at 0.3 eV, the lowest energy that is looked at, so no onset is given. A clear window, in which it stays under 1 just above the plasmon, is looked for only where the plasmon lies under 5 eV.", "At 633 nm, by axis, ε is 2.9 + 11i across c and −15 + 16i along c. Depending on the polarisation, it reflects 40% across c and 72% along c, a contrast of 31 points by the unrounded values.", "Between 0.5 and 5 eV, a small sphere of it in water absorbs with its most prominent peak at 2.88 eV, where its cross-section for each volume is 45 μm² per μm³ and ε is −2.4 + 3.4i for the polarisation that absorbs most. By 5 eV that cross-section has risen further, to 54. The sphere's plasmon needs ε₁ near −3.5 and a small ε₂.", "From 2.25 eV to 2.87 eV, ε₁ is negative for one polarisation and positive for another, and that is the widest of several such stretches. But to count as hyperbolic it has to be larger in size than ε₂ in both, and no such range is 0.05 eV wide. Within that stretch it comes nearest at 2.64 eV, where ε is 3.5 + 10i across c and −5.6 + 4.7i along c."]}, "run_times": {"this_property": ["r²SCAN single point with independent-particle optics (10 atoms, 294 k-points, 147-point k-mesh for the optics, 166 bands, k·p interpolation between the k-points): 71 s on 4 vCPUs (AMD EPYC)."]}}